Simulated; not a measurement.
{"formula": "SrTeSe2", "space_group": "Pm", "property": "point defect", "of": {"defect": "O on Se's site", "site": ["Se", "2c", -0.0094, 0.25, 0.6492]}, "method": {"name": "r²SCAN+rVV10 supercell at one k-point, searched from several starting structures in PBEsol, corrected for its size, and set against HSE06's band edges", "program": "VASP 6.6.1, with our DFT code for the band edges and the permittivity, and pydefect 0.10.1 for the correction"}, "notes": ["Charges from +2 to −2 were calculated, in a supercell of 48 atoms whose images lie 11.5 Å apart. There, at one mean-value k-point, away from Γ, VASP relaxed 19 defect structures with PBEsol, and then, with r²SCAN+rVV10, the best at each charge that the defect held. A relaxation stops, often at its first step in the second functional, once it is predicted to gain under 4 meV more in the first or 8 meV in the second, and that gain is counted. One that runs out of steps may have up to 50 meV left. The size correction (after Kumagai and Oba) uses a static permittivity of 9 to 41 by axis. Of two sites it is on the one that is lowest at a charge of 0, by 0.15 eV in PBEsol. Its other charges were started only there, and on another site its levels may differ.", "An electron that might trap itself beside it wasn't sought. Only the nearest neighbours are listed, so longer bonds may be left out.", "The remaining notes are on the crystal's structure and ground state.", "Without spin–orbit coupling, a narrow gap in r²SCAN+rVV10 of a compound of Sb, Te, Hg or Tl can be too wide as well as too narrow.", "With spin–orbit coupling a gap in r²SCAN+rVV10 is usually too narrow, so it needn't be nearer the real one than the gap without."], "caution": "Some of these results are doubtful; see the notes after them.", "values": {"host_band_gap_eV": 0.94, "stable_charges": [0, -2], "further_charges_may_be_stable": true, "transition_levels": [{"charges": "0/-2", "above_valence_band_eV": 0.74, "below_conduction_band_eV": 0.2}], "formation_energy_with_fermi_level_at_valence_band_top_eV": {"0": 1.17, "-2": 2.65}, "formation_energy_with_fermi_level_in_mid_gap_eV": 1.17, "growth_for_these_energies": {"favours_the_defect": "most", "chemical_potentials_from_elements_at_0_K_eV": {"O": -2.05, "Se": -0.09}, "in_equilibrium_with": ["the phases into which the crystal would decompose, in its place", "elemental Te", "solid SrSe from the Materials Project", "solid SrTeSe₃ (structure by analogy)", "solid Sr₃TeO₆ from the Materials Project"]}}, "structure": {"cell": {"a": 4.434, "b": 7.746, "c": 7.077, "beta": 92.34}, "sites": [["Sr", "1a", 0, 0, 0], ["Sr", "1b", 0.0126, 0.5, 0.3013], ["Te", "1a", 0.2559, 0, 0.4734], ["Te", "1b", 0.3258, 0.5, 0.8731], ["Se", "2c", -0.0094, 0.25, 0.6492], ["Se", "2c", 0.5133, 0.2546, 0.1405]], "relaxed_in": "r²SCAN+rVV10", "starting_structure": "a calculated one from the Alexandria database"}, "ground_state": {"method": "r²SCAN+rVV10", "program": "our DFT code", "energy_above_hull_meV_per_atom": 56, "magnetic_order": "none"}, "notes_on_the_results": {"notes": ["Aligned by the mean electrostatic potential, HSE06's valence-band top lies 0.21 eV below r²SCAN+rVV10's, and its conduction-band bottom 0.14 eV above r²SCAN+rVV10's, whose gap is 0.59 eV with the supercell's settings. These values leave out spin–orbit coupling, which narrows the ground state's gap by 0.12 eV. Unless it is said below, a deep level stays put while those edges move, so its depth changes by that edge's shift.", "The level (0/−2) is where those two charges cross, but the charge −1 may be stable between them, since its hole might trap itself in so polar a crystal, and no distortion that would trap it was calculated. The charge of 0 may not be stable at all, since the state at a charge of −1 may lie lower.", "At a charge of 0, it has 1 Te at 1.98 Å and 2 Sr at 2.57 Å, where Se had 2 Te at 2.61 to 2.88 Å and 2 Sr at 3.14 Å (of which 1 Te is now 3.23 Å away), and lies 0.6 Å off the site, and one Sr atom has moved 0.7 Å towards the defect's site. At a charge of −2, it has 1 Te at 1.97 Å and 2 Sr at 2.46 Å, where Se had 2 Te at 2.61 to 2.88 Å and 2 Sr at 3.14 Å (of which 1 Te is now 3.31 Å away), and lies 0.9 Å off the site, and one Sr atom has moved 1.1 Å towards the defect's site.", "These energies put the crystal 56 meV per atom above its competing phases of other formulas, so it is taken as level with them, which narrows the chemical potentials' range or fixes them.", "These further numbers aren't settled. A state at a charge of −1 isn't counted, since a carrier might trap itself more deeply. If it is counted, then by r²SCAN+rVV10's own states, at +2, 0, −1 and −2, the metastable (−1/−2) lies 0.29 eV below the conduction-band bottom.", "With the Fermi level at the valence-band top, the formation energy is 2.39 eV at a charge of +2. By these runs that charge is never stable, and in a larger cell the defect may not keep it.", "O₂ is taken as no richer than at 1000 K and 1 bar, and all else is at 0 K. No growth is in equilibrium with so unstable a crystal. Its own atoms' chemical potentials are on average 0.06 eV higher than those that are used, and one element's may be many times that, which would shift the formation energies, but not the levels."], "on_the_method": {"known_error": "This sort of defect wasn't checked systematically, but donors' levels deeper than 0.1 eV were 0.4 eV from measured ones on average, and anion vacancies' 0.6 eV; formation energies were 0.5 eV off for Schottky and Frenkel pairs, nearly all in halides, and a like calculation of neutral oxygen vacancies was 0.8 eV off."}}, "run_times": {"this_property": ["Our DFT code, r²SCAN single point, 2 runs (8 atoms): 14 s (45 k-points) and 21 s (168 k-points) on 4 vCPUs (AMD EPYC).", "Our DFT code, r²SCAN single point with band energies (8 atoms, 90 k-points, bands at 176 k-points): 17 s on 16 vCPUs (AMD EPYC).", "Our DFT code, r²SCAN single point with band energies, 2 runs (8 atoms, 90 k-points): 19 s (bands at 20 k-points) and 25 s (bands at 30 k-points) on 4 vCPUs (AMD EPYC).", "Our DFT code, HSE06 single point with band energies (8 atoms, 72 k-points, bands at 4 k-points): 2.3 min on 16 vCPUs (AMD EPYC).", "Our DFT code, r²SCAN single point with band energies (8 atoms, 84 k-points, bands at 4 k-points): 17 s on 4 vCPUs (Intel Xeon).", "Our DFT code, r²SCAN DFPT Γ-point phonons, permittivity and Born charges with their ground state (8 atoms, 90 k-points, 420-point k-mesh for the density and further k-points of its own for the field's response): 90 s on 16 vCPUs (AMD EPYC).", "pydefect, finite-size charge corrections, 17 runs: 2 to 3 s each on 4 vCPUs (AMD EPYC), summing to 37 s.", "Its runs, timed or not, include those on the perfect crystal, and any on an element, but not those behind its hull of competing phases."]}}